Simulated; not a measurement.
{"formula": "NiSn2Te2F2", "space_group": "P-4m2", "property": "Mössbauer parameters", "of": {"nucleus": "119Sn"}, "method": {"name": "r²SCAN", "program": "dft", "known_error": "In our tests its isomer shifts missed 27 measured ones by 0.12 mm/s on average, and its splittings were typically a quarter off, and too large for tin(II)."}, "notes": ["The parameters are for atoms at rest. Velocities are for the γ ray of 23.87 keV. The splitting has the sign of eQVzz, for the excited level's tabulated quadrupole moment Q of −132 mb (Stone, IAEA, INDC(NDS)-0833, 2021).", "The isomer shift is against CaSnO₃ or SnO₂, from the density at the nucleus by a straight line that is fitted to the measured shifts of 27 sites. How well it ranks similar crystals hasn't been tested.", "Spin–orbit coupling is left out, which can move the gradients at and beside Sn and Te. In our tests it moved some heavy elements' by next to nothing, and Bi's in Bi₂Se₃ by over half."], "values": {"sites": {"Sn": {"isomer_shift_mm_per_s": 3.99, "quadrupole_splitting_mm_per_s": -0.57, "Vzz_1e21_V_per_m2": 6.66, "asymmetry": 0.44, "Vzz_axis": "along c"}}}, "structure": {"cell": {"a": 4.012, "c": 9.201}, "sites": [["Ni", "1a", 0, 0, 0], ["Sn", "2g", 0, 0.5, 0.3365], ["Te", "2g", 0, 0.5, 0.8416], ["F", "1c", 0.5, 0.5, 0.5], ["F", "1d", 0, 0, 0.5]], "relaxed_in": "r²SCAN", "starting_structure": "a calculated one from the Open Quantum Materials Database"}, "ground_state": {"method": "r²SCAN", "program": "dft", "energy_above_hull_meV_per_atom": 209, "magnetic_order": "none"}, "notes_on_the_results": {"notes": ["By Löwdin's projections, Sn's valence shell holds 1.88 s and 1.42 p electrons, of which the p orbital along the axis of Vzz holds 0.43 electrons, and the two across it 0.49 each on average. These counts move charge from anions to cations, so they compare only between sites with like neighbours, and to about 0.03 electron. In our tests an imbalance of under 0.2 electron followed the gradient poorly. In a few test crystals an s electron was worth about +3.6 mm/s of shift, and a p electron −0.4."]}, "run_times": {"this_property": ["r²SCAN single point with electric field gradients (7 atoms, 2,700 k-points): 21 s on 16 vCPUs (AMD EPYC).", "r²SCAN single point with electric field gradients (7 atoms, 1,210 k-points): 38 s on 4 vCPUs (AMD EPYC).", "r²SCAN single point (7 atoms, 576 k-points): 28 s on 4 vCPUs (AMD EPYC).", "Together these used 10 vCPU-minutes."]}}